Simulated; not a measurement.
{"step": "N2O* → N2* + O*", "face": "Rh(111)", "about": "Part of a network of reactions for the thermal atomic layer deposition of Rh on itself. The slab was cut from the crystal at rev-vdW-DF2's lattice (a = 3.811 Å), and is 6.6 Å thick, with its lowest 50% of atoms held. In rev-vdW-DF2's tests of this slab with Cl, CO and an adatom, a finer k-mesh than the energies' moved an energy of adsorption by up to 0.01 eV (0.6%), a wider cell (where the site was the same) by 0.04 eV (2.1%), and more held layers by 0.06 eV (3.0%), where the percentages are of those energies' mean size. The clean slab has no moment in rev-vdW-DF2, but r²SCAN+rVV10 has a magnetic state that is 3 meV an atom lower, which isn't used.", "method": "Plane-wave PAW DFT in our DFT code. rev-vdW-DF2 made the structures and vibrations, from starts that learned potentials proposed, and r²SCAN+rVV10, optB88-vdW and RPBE are single points on those structures. optB88-vdW is close kin to rev-vdW-DF2, so their agreement shows little, and RPBE has no dispersion, so it binds large fragments too weakly. A star marks what is adsorbed. Each fragment is alone in its cell on a clean face, where a film that grows is crowded and rough. Energies are electronic, with no zero-point energy unless they say so. The slab is Rh64, with its lowest 32 atoms held, in a cell of 1.01 nm² by 22.5 Å, with a dipole correction. Its k-mesh is 2×2 shifted for structures and 3×3 shifted for energies, which are extrapolated from a Gaussian smearing of 0.2 eV. Each energy had a search for lower electronic states. rev-vdW-DF2's also tested for a magnet, and the other methods have spin only where it found one. Wavenumbers are with the slab held still, so by the reduced mass the stretch of a bond to one of its atoms is too low, by up to about half where that atom is much the lighter. Reactants and products are each at their lowest found, and apart, from runs that aren't among those timed here. For a metal complex that any cycle doses, a whole silane, H2, O2, O3 and N2O, that is only among the forms in which it lands from the gas. Free molecules and solids were relaxed in rev-vdW-DF2 too, in cells and meshes of their own, and each method has one cutoff for them and the slab. Atoms count as bonded within 1.22 times the sum of their covalent radii plus 0.1 Å, and hollows of different stacking aren't told apart.", "search": "The learned potential PET-MAD began 18 scans and 40 guesses with the bonds half made, and refined the lowest, which it also tried at 24 other places. Another learned potential climbed from 32 copies of the lowest tops. DFT tried 3 of the lowest paths, and a lower one may exist. Moves between sites and conformers are taken to be faster than the step. One calculator jumped between all these structures, which is the likely cause of any warning on its trajectory's energy.", "known_errors": ["Against 15 barriers of small molecules on Ru, Rh, Ir and NiAl, derived from measurements (three are those of functionals that match molecular beams, one of them RPBE), the mean absolute error was 0.41 eV (46% of the mean size) in rev-vdW-DF2, 0.50 (55%) in r²SCAN+rVV10, 0.35 (39%) in optB88-vdW and 0.16 (18%) in RPBE. On average rev-vdW-DF2 put the 7 from the gas 0.56 eV (77%) too low, the 5 splittings on the surface 0.29 eV (31%) too low and the 3 recombinations 0.28 eV (22%) too high. In rev-vdW-DF2, 29 differences between them of over 0.2 eV (0.87 on average) were 58% off, and 86% had the right sign. So rev-vdW-DF2 missed our pass mark (0.2 eV and 25%, with differences under 50% off and 85% right in sign). RPBE met it. Trends between faces are barely tested. No measured case had a halogen, a precursor or a large ligand, or was on Mo or a silicide.", "A random 162 steps were searched again on PET-MAD alone, about three times as hard and from another seed. In rev-vdW-DF2 its top was over 0.1 eV lower (about 14% of a typical barrier) in 24, and that much higher in 11. Only 10 of the lower ones were converged saddles that lead to the products, and those were at most 0.5 eV lower.", "As a test of the program alone, VASP made r²SCAN+rVV10 single points on the same structures for 1099 steps of smaller fragments without spin. Its barriers differed from our DFT code's by a mean 0.004 eV (0.6% of their mean size), and by at most 0.03."], "outcome": "The top is a saddle that was converged on DFT's forces, with a negative curvature along its mode. DFT relaxations from its two sides gave the structures before and after it. Those could stop at 0.05 eV/Å, so either may be a shelf and no true minimum.", "top_above_the_reactants_eV": {"rev-vdW-DF2": 0.21, "r²SCAN+rVV10": 0.24, "optB88-vdW": 0.1, "RPBE": 0.17, "range": "0.14 eV, 78% of their mean size (0.14 eV without RPBE)"}, "top_above_the_free_molecule_eV": {"rev-vdW-DF2": -0.39, "r²SCAN+rVV10": -0.55, "optB88-vdW": -0.47, "RPBE": 0.39, "range": "0.94 eV, 209% of their mean size (0.16 eV without RPBE)", "signs": "differ, but only by RPBE's"}, "reaction_energy_eV": {"rev-vdW-DF2": -2.52, "r²SCAN+rVV10": -2.7, "optB88-vdW": -2.65, "RPBE": -2.58, "range": "0.18 eV, 7% of their mean size (0.18 eV without RPBE)", "signs": "agree"}, "rates": {"about": "By transition-state theory, at kT/h over the highest in free energy of the top and the two sides, with no tunnelling, diffusion or count of equivalent paths. Where two fragments meet, a constant is per site, and is to be multiplied by both coverages. The adsorbate's atoms vibrate harmonically on a rigid slab, with imaginary modes and those under 50 cm⁻¹ raised to that, which understates the entropy of what is loosely bound.", "°C": [200, 300, 400], "forward": {"rev-vdW-DF2_zero_point_change_to_the_top_eV": -0.05, "rev-vdW-DF2_prefactor_over_the_top_at_300_°C_per_s": "2.8e+13", "log10_rate_constant_per_s": {"rev-vdW-DF2": [11.7, 12.1, 12.3], "r²SCAN+rVV10": [11.3, 11.8, 12.1], "optB88-vdW": [12.8, 13.0, 13.1], "RPBE": [12.1, 12.4, 12.6], "range": [1.5, 1.2, 1.0], "range_without_RPBE": [1.5, 1.2, 1.0]}}, "backward": {"rev-vdW-DF2_zero_point_change_to_the_top_eV": -0.05, "rev-vdW-DF2_prefactor_over_the_top_at_300_°C_per_s": "7.6e+12", "log10_rate_constant_per_s": {"rev-vdW-DF2": [-15.7, -10.7, -7.2], "r²SCAN+rVV10": [-18.0, -12.6, -8.7], "optB88-vdW": [-15.9, -10.9, -7.3], "RPBE": [-15.9, -10.8, -7.3], "range": [2.3, 1.9, 1.5], "range_without_RPBE": [2.3, 1.9, 1.5]}}, "from_the_gas": {"about": "Of an ideal gas that is trapped at every collision, and then either leaves or takes this step, on 15 sites a nm².", "collisions_per_site_and_s_at_10_Pa": [12000.0, 11000.0, 10000.0], "log10_chance_per_collision": {"rev-vdW-DF2": [0.0, -0.1, -0.1], "r²SCAN+rVV10": [0.0, 0.0, 0.0], "optB88-vdW": [0.0, 0.0, 0.0], "RPBE": [-6.8, -6.0, -5.4], "range": [6.8, 6.0, 5.4], "range_without_RPBE": [0.0, 0.1, 0.1]}}}, "in_rev-vdW-DF2": {"apart": {"N2O*": "N to 2 Rh; N to 1 Rh", "N2*": "N to 1 Rh", "O*": "O to 3 Rh"}, "along_the_path": {"before": {"eV_against_the_top_on_the_structures_mesh": -0.08, "parting_N2–O3_Å": 1.33, "bonded": "N to 1 Rh; O to 1 Rh"}, "top": {"eV_against_the_top_on_the_structures_mesh": 0.0, "parting_N2–O3_Å": 1.54, "bonded": "N to 1 Rh; O to 1 Rh"}, "after": {"eV_against_the_top_on_the_structures_mesh": -2.79, "parting_N2–O3_Å": 3.66, "bonded": "N to 1 Rh; O to 3 Rh"}}, "at_the_top": {"bonds_to_the_slab_Å": {"N1–Rh(s)": [1.96], "O3–Rh(s)": [1.94]}, "own_bonds_Å": {"N1–N2": 1.18, "N2–O3": 1.54}, "bader_charge_e": -0.69, "bader_charges_e": {"N1": -0.27, "N2": 0.11, "O3": -0.54}, "work_function_eV": {"clean": 5.43, "with_it": 5.86}, "d_band_centre_of_the_bonded_atoms_when_clean_eV": -1.77, "largest_move_of_a_slab_atom_Å": 0.12, "wavenumbers_cm-1": "514i 45 97 152 331 369 461 583 1660", "structure_Å": "N1 0.00 0.00 2.04; N2 -0.97 0.02 2.71; O3 -2.34 0.06 2.01; Rh(s) 0.38 0.00 0.12; Rh(s) -2.33 -0.02 0.07"}}, "notes": ["In RPBE the reactant lies above the free molecule at this structure, so that method's rates here mean little."], "run_times": ["a search for a fragment's poses with the learned potential PET-MAD (67 atoms): 658 s on 16 vCPUs (AMD EPYC).", "a search for a step's saddles with the learned potential PET-MAD (67 atoms): 852 s on 16 vCPUs (AMD EPYC).", "rev-vdW-DF2 search for a saddle and its ends in our DFT code, with the learned potential PET-MAD choosing the steps, 2 runs (67 atoms): 335 to 700 s each on 16 vCPUs (AMD EPYC).", "rev-vdW-DF2 relaxation of a slab in our DFT code (64 atoms): 27 s on 16 vCPUs (AMD EPYC).", "rev-vdW-DF2 single point on a slab in our DFT code, with a search for lower electronic states, 3 runs (64 to 67 atoms): 21 to 412 s each on 16 vCPUs (AMD EPYC).", "r²SCAN+rVV10 single point on a slab in our DFT code, with a search for lower electronic states, 2 runs (64 to 67 atoms): 103 to 152 s each on 16 vCPUs (AMD EPYC).", "optB88-vdW single point on a slab in our DFT code, with a search for lower electronic states, 2 runs (64 to 67 atoms): 43 to 74 s each on 16 vCPUs (AMD EPYC).", "RPBE single point on a slab in our DFT code, with a search for lower electronic states, 2 runs (64 to 67 atoms): 26 to 41 s each on 16 vCPUs (AMD EPYC).", "searches for saddles and their ends with a learned potential, and not DFT (67 atoms): 7 s on one shared H100.", "rev-vdW-DF2 force constants of an adsorbate by finite differences in our DFT code (67 atoms): 218 s on 16 vCPUs (AMD EPYC)."]}